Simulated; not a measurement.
{"formula": "Ni2RhAl3", "space_group": "P4/mmm", "property": "relaxed structure and formation energy", "method": {"name": "r²SCAN", "program": "dft", "known_error": "On alloys and other crystals with few anions or none in our tests, it missed measured formation enthalpies by 0.05 eV per atom and volumes by 1.5% on average. Its competing phases and elements may have used any of our builds. Put on one zero, their energies agreed within 0.13 meV per atom in nine of ten, but about one magnetic run in fifty ended in another state."}, "notes": ["A learned potential took the relaxation's first steps, and DFT finished it. No distortion of lower symmetry was looked for, except any that an order of spins or orbitals brings, so the crystal may be unstable against one.", "The hull is built from a list of measured and predicted phases of these elements, in the same method. Most of those were relaxed by a learned potential and then loosely by DFT, which in a few left the potential's cell as it was.", "In our tests the cohesive energies of 22 transition metals missed by 0.4 eV per atom on average, and a compound carries its elements' errors in proportion.", "The states at the Fermi level are averaged over about 0.1 eV.", "A label such as Al1 counts that element's sites, in the structure's order.", "The formation energy is relative to ferromagnetic fcc Ni, fcc Rh and fcc Al.", "Our list of phases has no other structure of this formula, so none was compared."], "values": {"formation_energy_eV_per_atom": -0.823, "energy_above_hull_meV_per_atom": 16, "cohesive_energy_eV_per_atom": 5.08, "band_gap_eV": 0.0, "states_at_fermi_level_per_eV_per_atom": 0.37, "unenhanced_sommerfeld_coefficient_mJ_per_K2_per_mol_of_atoms": 0.87, "density_g_per_cm3": 6.8, "volume_Å3_per_atom": 12.27, "magnetic_order": "none", "dimensions_of_bonding": 3, "is_polar": false, "nearest_neighbours_Å": {"Ni–Al": 2.49, "Rh–Al": 2.57}, "neighbours": {"Ni": "8 Al at 2.49 Å, 5 Ni (1 at 2.83 and 4 at 2.90 Å) and 1 Rh at 2.95 Å", "Rh": "8 Al at 2.57 Å, 4 Rh at 2.90 Å and 2 Ni at 2.95 Å", "Al1": "8 Ni at 2.49 Å and 6 Al (2 at 2.82 and 4 at 2.90 Å)", "Al2": "4 Ni at 2.49 Å, 4 Rh at 2.57 Å and 5 Al (1 at 2.82 and 4 at 2.90 Å)"}, "lowest_mixture_of_other_formulas": [{"formula": "NiAl", "space_group": "Pm-3m", "share_of_atoms": 0.667, "formation_energy_eV_per_atom": -0.676, "structure_is_from": "the Materials Project"}, {"formula": "RhAl", "space_group": "Pm-3m", "share_of_atoms": 0.333, "formation_energy_eV_per_atom": -1.167, "structure_is_from": "the Materials Project"}], "energy_above_that_mixture_meV_per_atom": 16}, "structure": {"cell": {"a": 2.905, "c": 8.724}, "sites": [["Ni", "2g", 0, 0, 0.3377], ["Rh", "1a", 0, 0, 0], ["Al", "1d", 0.5, 0.5, 0.5], ["Al", "2h", 0.5, 0.5, 0.1768]], "relaxed_in": "r²SCAN", "before_relaxation": {"source": "a calculated one from the Alexandria database", "space_group": "P4/mmm", "cell": {"a": 2.941, "c": 8.755}, "sites": [["Ni", "2g", 0, 0, 0.3384], ["Rh", "1a", 0, 0, 0], ["Al", "1d", 0.5, 0.5, 0.5], ["Al", "2h", 0.5, 0.5, 0.1771]]}}, "notes_on_the_results": {"notes": ["The relaxed crystal is itself among the listed phases, one from Alexandria.", "No lower state came from starting with parallel or opposed spins. The first, coarse run had moments, which died in the relaxation."]}, "run_times": {"relaxation_and_ground_state": ["The learned potential PET-OMat, first guess at the structure, which DFT may not use (6 atoms): 8 s on 4 vCPUs (AMD EPYC).", "r²SCAN single point, 13 runs: from 5 s (6 atoms, 484 k-points, light settings) to 21 s (12 atoms, 256 k-points, spin-polarised, light settings) on 4 vCPUs (AMD EPYC), summing to 2.0 min.", "r²SCAN relaxation, 2 runs (6 atoms, 486 k-points, spin-polarised, 5 steps): 12 to 14 s each on 4 vCPUs (AMD EPYC).", "r²SCAN single point with band energies (6 atoms, 588 k-points, bands at 288 k-points): 11 s on 4 vCPUs (AMD EPYC).", "Together these used 11 vCPU-minutes."]}}